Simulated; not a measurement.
{"formula": "Mg5HgBr12", "space_group": "C2/m", "property": "electric field gradients and quadrupole couplings", "method": {"name": "r²SCAN+rVV10", "program": "dft", "known_error": "These runs use's own PAW data, which differ from the ground state's."}, "notes": ["The gradients are for atoms at rest. Vzz is the tensor's principal value of largest size. A coupling is the size of eQVzz/h, for the isotope's tabulated quadrupole moment Q (Stone, IAEA, INDC(NDS)-0833, 2021). A site's number counts its element's sites in the structure's order.", "Spin–orbit coupling is left out, which can move the gradients at and beside Hg. In our tests it moved some heavy elements' by next to nothing, and Bi's in Bi₂Se₃ by over half.", "We haven't compared a gradient at Hg with measurement, so the known error doesn't cover it.", "The remaining notes are on the crystal's structure and ground state.", "The gap of a halide in r²SCAN+rVV10 is typically 25 to 35% too narrow, by our tests."], "structure": {"cell": {"a": 6.692, "b": 11.592, "c": 12.761, "beta": 79.93}, "sites": [["Mg", "2a", 0, 0, 0], ["Mg", "4g", 0, 0.3333, 0], ["Mg", "4h", 0, 0.1667, 0.5], ["Hg", "2d", 0, 0.5, 0.5], ["Br", "4i", 0.1094, 0, 0.6233], ["Br", "4i", 0.2942, 0, 0.1184], ["Br", "8j", 0.2063, 0.1665, 0.8817], ["Br", "8j", 0.1337, 0.3252, 0.6233]], "relaxed_in": "r²SCAN+rVV10", "starting_structure": "a calculated one from the Alexandria database"}, "values": {"sites": {"Mg1": {"Vzz_1e21_V_per_m2": 0.188, "asymmetry": 0.08, "isotope": "25Mg", "quadrupole_coupling_size_MHz": 0.904, "highest_NQR_line_MHz": 0.271}, "Mg2": {"Vzz_1e21_V_per_m2": 0.187, "asymmetry": 0.05, "isotope": "25Mg", "quadrupole_coupling_size_MHz": 0.901, "highest_NQR_line_MHz": 0.27}, "Mg3": {"Vzz_1e21_V_per_m2": -0.024, "asymmetry": 0.07, "isotope": "25Mg", "quadrupole_coupling_size_MHz": 0.114, "highest_NQR_line_MHz": 0.034}, "Hg": {"Vzz_1e21_V_per_m2": 2.24, "asymmetry": 0.01, "Vzz_axis": "at 56° to its shortest bond (to Br)", "isotope": "201Hg", "quadrupole_coupling_size_MHz": 21.0, "highest_NQR_line_MHz": 10.5}, "Br1": {"Vzz_1e21_V_per_m2": 8.19, "asymmetry": 0.47, "isotope": "79Br", "quadrupole_coupling_size_MHz": 61.2, "highest_NQR_line_MHz": 31.7}, "Br2": {"Vzz_1e21_V_per_m2": -4.26, "asymmetry": 0.02, "isotope": "79Br", "quadrupole_coupling_size_MHz": 31.8, "highest_NQR_line_MHz": 15.9}, "Br3": {"Vzz_1e21_V_per_m2": -4.25, "asymmetry": 0.02, "isotope": "79Br", "quadrupole_coupling_size_MHz": 31.7, "highest_NQR_line_MHz": 15.9}, "Br4": {"Vzz_1e21_V_per_m2": 8.17, "asymmetry": 0.47, "isotope": "79Br", "quadrupole_coupling_size_MHz": 61.0, "highest_NQR_line_MHz": 31.6}}}, "ground_state": {"method": "r²SCAN+rVV10", "program": "dft", "energy_above_hull_meV_per_atom": 10, "magnetic_order": "none"}, "run_times": {"this_property": ["r²SCAN+rVV10 single point with electric field gradients (18 atoms, 105 k-points): 33 s on 4 vCPUs (Intel Xeon)."]}}